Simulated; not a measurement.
{"formula": "Rb2SnBr5Cl", "space_group": "I4mm", "property": "effective masses", "method": {"name": "r²SCAN+rVV10 without spin–orbit coupling or phonons, as the bare bands' conductivity masses, averaged over each edge's carriers at 300 K", "program": "The DFT code and BoltzTraP2 26.3.1", "known_error": "In our tests against HSE06 with spin–orbit coupling, r²SCAN's mean masses were 8% off for the electrons of 12 semiconductors and 13% off for the holes of nine, which were mostly too light."}, "notes": ["A carrier's mass is the harmonic mean over directions.", "The distance to the next band is the least at one k-point, among the states within 0.1 eV of the edge.", "Spin–orbit coupling on its heavy atoms can change the masses markedly.", "The remaining notes are on the crystal's structure and ground state.", "The gap of a halide in r²SCAN+rVV10 is typically 25 to 35% too narrow, by our tests."], "values": {"electron_mass_mₑ": 0.37, "electron_masses_by_direction_mₑ": {"in the ab plane": 0.36, "along c": 0.39}, "electron_density_of_states_mass_mₑ": 0.36, "effective_density_of_conduction_states_at_300_K_per_cm3": 5.3e+18, "conduction_bottom_at": "Γ", "distance_to_the_next_conduction_band_eV": 3.66, "hole_mass_mₑ": 1.4, "hole_masses_by_direction_mₑ": {"in the ab plane": 0.95, "along c": 13}, "hole_density_of_states_mass_mₑ": 2.8, "effective_density_of_valence_states_at_300_K_per_cm3": 1.2e+20, "valence_top_at": "Γ", "distance_to_the_next_valence_band_eV": 0.02}, "structure": {"cell": {"a": 7.458, "c": 10.429}, "sites": [["Rb", "4b", 0, 0.5, 0], ["Sn", "2a", 0, 0, 0.2489], ["Br", "2a", 0, 0, 0.4992], ["Br", "8c", 0.2476, 0.2476, 0.2498], ["Cl", "2a", 0, 0, 0.0133]], "relaxed_in": "r²SCAN+rVV10", "starting_structure": "a calculated one from the Alexandria database"}, "ground_state": {"method": "r²SCAN+rVV10", "program": "dft", "energy_above_hull_meV_per_atom": 3, "magnetic_order": "none"}, "run_times": {"this_property": ["r²SCAN+rVV10 single point with band energies, 2 runs (9 atoms, 3×3×3 k-mesh): 8 s (bands at 25 k-points) and 9 s (bands at 27 k-points) on 4 vCPUs.", "r²SCAN+rVV10 single point with band energies, 4 runs (9 atoms, 3×3×3 k-mesh): from 12 s (bands at 247 k-points) to 24 s (bands at 320 k-points) on 16 vCPUs, summing to 68 s.", "BoltzTraP2, band interpolation and Boltzmann transport (9 atoms, 4 bands, 422 irreducible k-points): 10 s on 4 vCPUs (Intel Xeon).", "Together these used 20 vCPU-minutes."]}}